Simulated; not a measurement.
{"formula": "MoCo2Ru", "space_group": "Pmm2", "property": "magnetocrystalline anisotropy and orbital moments", "method": {"name": "r²SCAN with spin–orbit coupling, in the projected form, by second variation, summed by tetrahedra", "program": "dft", "known_error": "On 20 ferromagnetic metals in our tests, given their measured structures and orders, it had the measured easy direction for 16 and the anisotropy constant within a factor of two for 10, but another order can reverse its sign. r²SCAN has no unique form for spins that can tilt. On 60 random magnets with small cells, in the DFT code but with smearing, older PAW data and coarser k-meshes, the spin–orbit part in its multicollinear form, which we trust less, differed from the projected form's by a median of 21%, and had the other sign for 6. In the projected form, second variation came within 10% of self-consistent runs for 56 of the 58 of those that had both."}, "notes": ["The anisotropy is for 0 K, and includes the dipolar energy. We haven't tested the orbital moments against measurements.", "The remaining notes are on the crystal's structure and ground state.", "r²SCAN puts the magnetic metals Cr, Fe and Co too low in energy beside many of their compounds, so one that has been made can seem unstable, most of all where that element is among its competing phases.", "r²SCAN can give a metal moments that are too large, or that the real one lacks, and can choose the wrong order."], "values": {"anisotropy_constant_MJ_per_m3": 0.18, "anisotropy_energy_meV_per_magnetic_atom": 0.028, "easy_axis": "a", "hard_axis": "b", "direction_is_clear_of_the_k_point_error": true, "orbital_moments_μB": {"spins along a": {"Co1": 0.064, "Co2": 0.066}, "spins along c": {"Co1": 0.065, "Co2": 0.07}}}, "structure": {"cell": {"a": 2.678, "b": 4.192, "c": 4.465}, "sites": [["Mo", "1a", 0, 0, 0], ["Co", "1c", 0.5, 0, 0.4989], ["Co", "1d", 0.5, 0.5, 0.1673], ["Ru", "1b", 0, 0.5, 0.6463]], "relaxed_in": "r²SCAN", "starting_structure": "a calculated one from the Alexandria database"}, "ground_state": {"method": "r²SCAN", "program": "dft", "energy_above_hull_meV_per_atom": 138, "magnetic_order": "antiferromagnetic"}, "notes_on_the_results": {"notes": ["In the calculated order, spins are opposed in all of the Co1–Co2 pairs at 2.57 Å and in all of the Co1–Co1 pairs at 2.68 Å. An element's sites are numbered as they come in the structure. The real crystal's pattern can be another.", "Spin–orbit coupling is added to the collinear state by second variation. In r²SCAN the spin moments within atomic spheres are Co1 ±1.48, Co2 ±1.37 μB.", "The easiest direction is a. Spins along c cost 0.0284 meV per magnetic atom more, and along b, the hardest, 0.0895. The barrier between the first two is K = 0.181 MJ/m³, to within about 0.038 from the k-points and how they are summed.", "In meV per magnetic atom, the energy along c less that along a is made of +0.044 from spin–orbit coupling in second variation with smearing, −0.010 from removing the smearing and −0.005 from the dipolar fields between the atoms (without a sample's shape). Half the change in each element's spin–orbit energy is Mo +0.028, Co +0.048, Ru −0.032. That splits what two elements cause together equally between them, and would add up to the first part if second order were exact.", "Orbital moments are means over a site's atoms, projected on orthogonalised (Löwdin) atomic orbitals, in second variation, and positive where parallel to the atom's spin.", "The dipolar part is summed over the spin density of the run without spin–orbit coupling. It leaves out each atom's field on itself, taking an atom to be all the points that lie nearest to it. With touching spheres as the atoms, it would be −0.0048 meV per magnetic atom, in place of −0.0055.", "In its projected form, r²SCAN sees the spin density only along the direction that is being tested, so a tilt of the spins away from that direction has no exchange field.", "The finest k-mesh has 3,456 points. The directions' energies are summed on it by tetrahedra, which have no smearing but converge more slowly with the k-mesh. The density, the spin and orbital moments and the elements' shares have a Gaussian smearing of 0.1 eV. The PAW data and the cutoff, of 561 eV, are the defaults of the DFT code."]}, "run_times": {"this_property": ["r²SCAN single point (8 atoms, 432 k-points, spin-polarised): 67 s on 4 vCPUs (Intel Xeon).", "NumPy and SciPy, dipolar sum over the spin density: 6 s on 4 vCPUs (Intel Xeon).", "r²SCAN single point with force-theorem magnetic anisotropy, continued from the converged state (8 atoms, 432 k-points, 3,456-point k-mesh for the non-self-consistent bands, spin-polarised): 11 min on 4 vCPUs (Intel Xeon).", "Together these used 48 vCPU-minutes."]}}